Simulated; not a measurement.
{"formula": "Zn2Ti3O8", "space_group": "C2/m", "property": "Seebeck coefficient against doping and temperature", "of": {"carriers": "holes"}, "method": {"name": "Boltzmann equation at a constant relaxation time, on r²SCAN's bands with spin–orbit coupling", "program": "The DFT code and BoltzTraP2 26.3.1", "known_error": "In our only tests with gaps over 1 eV in r²SCAN, on three oxides and TiCoSb, whose gaps reach 2.2 eV, it fell short of all 14 measured coefficients, typically by a third."}, "notes": ["BoltzTraP2 interpolated the bands from 255 k-points that symmetry leaves distinct, and misses further points near the edges by about 1 meV.", "Each mass is that of one parabolic band with as many holes and the same conductivity or Seebeck coefficient.", "The values without an axis are for grains of all orientations side by side. In so low a symmetry the axes are the conductivity's principal ones, which are found anew at each doping and temperature.", "While one sign of carrier conducts, the coefficient depends on how the relaxation time changes with energy, and not on its length. The second set of values has scattering in proportion to the density of states, which in doped crystals missed measurements by more, nearly always falling short, and sometimes had the wrong sign.", "Doping only moves the Fermi level in the static crystal's bands, which is crude at 10²¹ per cm³. Phonon drag and polarons are left out, and whether the crystal can be so doped or so heated isn't calculated.", "The remaining notes are on the crystal's structure and ground state.", "The gap in r²SCAN is typically 20 to 30% too narrow, by our tests."], "caution": "Some of these results are doubtful; see the notes after them.", "structure": {"cell": {"a": 11.448, "b": 5.997, "c": 5.074, "beta": 124.07}, "sites": [["Zn", "4i", 0.3157, 0, 0.7854], ["Ti", "2a", 0, 0, 0], ["Ti", "4h", 0, 0.2661, 0.5], ["O", "4i", 0.1112, 0, 0.4728], ["O", "4i", 0.3898, 0, 0.5052], ["O", "8j", 0.1062, 0.2319, 0.9551]], "relaxed_in": "r²SCAN", "starting_structure": "a calculated one from the Materials Project"}, "values": {"net_doping_per_cm3": [1e+18, 1e+19, 1e+20, 1e+21], "seebeck_coefficient_microvolt_per_K": {"300 K": [689, 492, 300, 138], "600 K": [779, 580, 383, 190], "900 K": [816, 618, 419, 222]}, "seebeck_coefficient_with_scattering_by_density_of_states_microvolt_per_K": {"300 K": [596, 398, 208, 75], "600 K": [713, 515, 319, 142], "900 K": [769, 571, 373, 183]}, "seebeck_coefficient_by_axis_microvolt_per_K": {"best conducting": {"300 K": [695, 497, 304, 138], "600 K": [774, 576, 378, 182], "900 K": [804, 606, 407, 209]}, "second": {"300 K": [692, 494, 303, 144], "600 K": [788, 590, 392, 200], "900 K": [823, 625, 427, 229]}, "third": {"300 K": [659, 462, 270, 116], "600 K": [775, 577, 381, 199], "900 K": [850, 652, 454, 266]}}, "conductivity_over_relaxation_time_1e18_per_ohm_m_s": {"300 K": [0.012, 0.12, 1.2, 11], "600 K": [0.0095, 0.094, 0.94, 8.6], "900 K": [0.0075, 0.075, 0.74, 6.9]}, "conductivity_over_relaxation_time_by_axis_1e18_per_ohm_m_s": {"best conducting": {"300 K": [0.021, 0.21, 2.1, 19], "600 K": [0.016, 0.16, 1.6, 15], "900 K": [0.012, 0.12, 1.2, 11]}, "second": {"300 K": [0.011, 0.11, 1.1, 9.9], "600 K": [0.0092, 0.091, 0.91, 8.6], "900 K": [0.0075, 0.075, 0.75, 7.1]}, "third": {"300 K": [0.0047, 0.047, 0.45, 3.2], "600 K": [0.003, 0.03, 0.3, 2.6], "900 K": [0.0026, 0.026, 0.26, 2.4]}}, "fermi_level_below_the_valence_band_top_eV": {"300 K": [-0.14, -0.08, -0.01, 0.07], "600 K": [-0.34, -0.23, -0.1, 0.03], "900 K": [-0.57, -0.39, -0.21, -0.02]}, "conductivity_mass_in_electron_masses": {"300 K": [2.3, 2.3, 2.3, 2.7], "600 K": [3.0, 3.0, 3.0, 3.3], "900 K": [3.8, 3.8, 3.8, 4.1]}, "seebeck_mass_in_electron_masses": {"300 K": [4.6, 4.6, 4.7, 5.4], "600 K": [4.5, 4.5, 4.5, 4.4], "900 K": [4.0, 4.0, 4.0, 3.9]}, "highest_power_factor_over_relaxation_time_1e10_W_per_m_K2_s": {"300 K": 20, "600 K": 31, "900 K": 34}, "doping_at_that_power_factor_per_cm3": {"300 K": 9e+20, "600 K": 1e+21, "900 K": 1e+21}, "seebeck_coefficient_at_that_power_factor_microvolt_per_K": {"300 K": 142, "600 K": 190, "900 K": 222}, "gap_of_these_bands_eV": 2.72}, "ground_state": {"method": "r²SCAN", "program": "dft", "energy_above_hull_meV_per_atom": 47, "magnetic_order": "none"}, "notes_on_the_results": {"notes": ["The bands have a gap of 2.72 eV, against a gap of 2.72 eV without spin–orbit coupling.", "Within 0.3 eV of their top, the valence bands have maxima at a point near k = (0, 0.4, 0) (2 valleys) and at Γ (one valley, 0.22 eV lower). Here k is in the reciprocal axes of the conventional cell. Valleys with a barrier of under 15 meV between them count as one.", "The highest power factor is sought among the dopings of 10¹⁷ to 10²¹ per cm³ that give the coefficient the carriers' own sign, and leave the Fermi level within 0.5 eV of the gap. At 600 and 900 K it is still rising at one of those limits.", "The remaining notes are on the crystal's structure and ground state.", "The crystal's relaxation moved far from the starting structure.", "The crystal lies 47 meV per atom above another structure of this formula, one from the Materials Project in space group P4_332."]}, "run_times": {"this_property": ["r²SCAN+SOC single point with band energies, 2 runs (13 atoms, 64 k-points): 16 s (bands at 84 k-points) and 35 s (bands at 211 k-points) on 16 vCPUs (AMD EPYC).", "BoltzTraP2, band interpolation and Boltzmann transport (13 atoms, 13 bands, 255 irreducible k-points): 7 s on 4 vCPUs (AMD EPYC).", "BoltzTraP2, band interpolation and search for valleys (13 atoms, 13 bands, 255 irreducible k-points): 3 s on 4 vCPUs (AMD EPYC).", "Together these used 14 vCPU-minutes."]}}